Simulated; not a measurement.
{"material": "amorphous Si₇₇Zr₁₂Ba₁₁ oxynitride with 47% N", "family": "silicate glasses and oxynitrides", "design": {"base": "Si", "second": "Ba", "second_percent": 11, "third": "Zr", "third_percent": 12, "fourth": null, "fourth_percent": 0, "nitrogen": 47}, "nominal_atomic_percent": {"Ba": 4.35, "N": 28.43, "O": 32.05, "Si": 30.43, "Zr": 4.74}, "method": "One cell of this glass, which learned potentials quenched from the melt and DFT then relaxed. One cell's values scatter about the glass's. Springs kept the hot anions from pairing. So fast a quench leaves more disorder than a real glass has, and the composition may really crystallise or unmix. VASP then calculated the cells in r²SCAN+rVV10 at one k-point, without spin. A cell counts as relaxed if no force is over 0.15 eV/Å. A learned potential proposes how the ions follow a strain or a field, and directions in which it slides are pinned. That can leave one cell's modulus a fifth too high. The moduli are Voigt's averages, an upper bound. Neighbours are counted within 1.32 times the cation's usual distance to its three nearest anions, and their means are over the cations. The mean bond length averages each kind of bond's median. The formation energy is from the elements' crystals and molecules, whose runs had their own cutoff and k-meshes, with no correction. The electrons' responses are plain r²SCAN's. The spectrum is of independent electrons on a finer mesh, with the empty bands raised by HSE06's shift. Tauc's line is fitted where α is 30,000 to 200,000 per cm, and no gap is given where it ends well below the cells' lowest transitions. The index is at 633 nm, from ε∞ in a finite field, with that spectrum's dispersion.", "check_against_measurements": {"summary": "Against measurements on dense films and bulk glasses of oxides and oxynitrides, this method's mean error, and its root-mean-square error in a change, were: density 1% low and 5% (45 cases); Young's modulus 18% low and 21% (29 cases); index 1% high and 3% (34 cases); dielectric constant κ 3% low and 37% (76 cases); Tauc gap 13% low and 23% (31 cases, and 1 with no value). Over amorphous materials of all sorts, they were 1% high and 2% for 50 bond lengths, and 1% high and 13% for 53 coordination numbers. No formation energy or thermal conductivity was compared.", "properties": {"density": {"bar": "met", "least_change_taken_as_resolved": "12%"}, "Young's modulus": {"bar": "missed, with an error in a change of 21% (23% among films), against a bar of 11% and 64% for predicting no change", "least_change_taken_as_resolved": "26%"}, "refractive index": {"bar": "missed, with an error in a change of 4.1% among films, against a bar of 3.5% and 19% for predicting no change", "least_change_taken_as_resolved": "7%"}, "dielectric constant κ": {"bar": "missed, with an error in a change of 37% (45% among films), against a bar of 15% and 90% for predicting no change", "least_change_taken_as_resolved": "57%"}, "Tauc gap": {"bar": "missed, with an error in a change of 23%, against a bar of 9% and 39% for predicting no change", "least_change_taken_as_resolved": "26%"}, "mean bond length": {"bar": "missed, with an error in a change of 2.7% among films, against a bar of 2% and 22% for predicting no change", "least_change_taken_as_resolved": "4%"}, "mean coordination number": {"bar": "missed, with an error in a change of 13% (15% among films), against a bar of 10% and 69% for predicting no change", "least_change_taken_as_resolved": "17%"}}}, "atoms_in_the_cell": {"Ba": 4, "N": 28, "O": 32, "Si": 30, "Zr": 5}, "density_g_per_cm3": 3.216, "youngs_modulus_gpa": 97.568, "mean_coordination": 4.615, "mean_bond_length_angstrom": 1.987, "formation_energy_ev_per_atom": -2.121, "static_dielectric_constant": 8.53, "refractive_index": 1.813, "tauc_gap_ev": 3.45, "bulk_modulus_gpa": 66.908, "shear_modulus_gpa": 38.811, "electronic_dielectric_constant": 3.189, "hse06_gap_between_levels_at_gamma_ev": 3.569, "failures": [], "structure_from_the_learned_potential": {"cubic_cell_side_angstrom": 11.219, "positions_angstrom": {"Ba": [[1.254, 8.533, 9.424], [4.923, 6.759, 7.84], [9.372, 10.634, 4.193], [1.532, 4.193, 8.558]], "N": [[5.092, 3.513, 11.164], [9.953, 1.369, 6.56], [1.898, 0.153, 9.733], [7.355, 8.028, 1.139], [2.803, 5.661, 6.374], [2.573, 6.837, 3.874], [5.312, 6.976, 2.808], [8.565, 2.616, 10.879], [3.696, 9.261, 10.426], [10.291, 10.871, 9.093], [4.708, 7.885, 5.398], [9.877, 8.498, 11.036], [3.927, 1.405, 5.336], [3.956, 1.836, 1.666], [8.221, 6.107, 10.934], [2.661, 3.566, 4.308], [8.792, 10.168, 6.794], [8.049, 10.844, 11.099], [5.611, 10.449, 5.762], [0.012, 3.951, 6.042], [10.653, 2.643, 3.796], [4.776, 5.182, 4.408], [4.761, 0.49, 10.598], [8.708, 4.094, 2.159], [3.312, 5.19, 1.414], [2.721, 10.587, 1.152], [2.9, 1.921, 7.86], [5.114, 9.231, 1.377]], "O": [[0.335, 6.392, 5.401], [9.498, 6.768, 2.146], [0.858, 5.628, 2.338], [6.148, 7.945, 9.924], [3.52, 5.504, 9.818], [8.465, 7.999, 8.554], [9.248, 5.71, 7.03], [2.889, 10.184, 5.118], [5.614, 1.317, 7.464], [9.83, 5.27, 4.333], [4.534, 3.673, 6.606], [0.024, 2.129, 9.926], [10.304, 4.501, 9.939], [10.829, 3.0, 1.071], [6.595, 1.726, 0.96], [6.082, 4.254, 2.394], [4.444, 10.964, 3.288], [1.45, 10.614, 7.277], [0.24, 9.82, 4.972], [6.778, 9.013, 3.764], [0.14, 6.571, 8.639], [6.517, 10.0, 8.316], [2.129, 1.031, 3.305], [7.545, 5.966, 3.799], [5.69, 5.854, 0.183], [8.953, 1.318, 1.996], [7.048, 8.224, 6.403], [3.932, 10.602, 7.929], [1.148, 1.616, 5.589], [1.866, 8.217, 6.397], [2.508, 7.768, 1.301], [10.84, 11.066, 0.204]], "Si": [[3.493, 9.028, 0.905], [5.034, 1.86, 0.344], [7.84, 9.078, 7.561], [0.241, 0.524, 10.058], [10.885, 2.332, 5.61], [6.763, 7.016, 11.065], [9.757, 0.053, 7.498], [5.469, 10.912, 7.418], [3.641, 4.513, 5.507], [6.039, 8.848, 5.273], [4.239, 5.015, 11.144], [4.251, 11.01, 4.891], [6.068, 5.555, 3.371], [10.34, 5.37, 5.936], [1.526, 9.754, 5.855], [3.292, 0.429, 2.331], [3.235, 10.906, 10.718], [8.91, 5.517, 3.026], [8.969, 7.438, 0.743], [9.596, 10.148, 10.7], [2.421, 1.861, 4.667], [2.284, 6.395, 2.187], [6.178, 8.37, 2.345], [4.255, 2.087, 6.917], [9.773, 2.738, 2.323], [10.2, 3.126, 10.754], [4.254, 6.923, 4.171], [1.907, 6.825, 5.552], [8.103, 1.194, 0.539], [2.547, 0.326, 8.103]], "Zr": [[4.079, 3.681, 2.534], [0.627, 4.372, 3.903], [7.251, 4.075, 0.525], [5.957, 9.852, 10.742], [9.545, 6.292, 8.994]]}}, "structure_relaxed_by_dft": {"cubic_cell_side_angstrom": 11.243, "positions_angstrom": {"Ba": [[1.097, 8.445, 10.135], [4.246, 7.506, 8.05], [9.369, 10.667, 4.252], [1.586, 4.185, 8.53]], "N": [[5.083, 3.53, 11.122], [9.993, 1.374, 6.569], [1.898, 0.067, 9.747], [7.346, 8.032, 1.105], [2.804, 5.674, 6.374], [2.616, 6.839, 3.871], [5.347, 6.966, 2.815], [8.625, 2.641, 10.869], [3.731, 9.255, 10.468], [10.28, 10.929, 9.134], [4.731, 7.915, 5.384], [9.853, 8.574, 11.142], [3.927, 1.379, 5.352], [3.998, 1.842, 1.642], [8.252, 6.123, 10.929], [2.683, 3.576, 4.321], [8.775, 10.222, 6.845], [8.05, 10.899, 11.115], [5.62, 10.451, 5.77], [0.032, 3.955, 5.997], [10.67, 2.636, 3.781], [4.803, 5.166, 4.419], [4.787, 0.471, 10.611], [8.717, 4.089, 2.142], [3.351, 5.182, 1.433], [2.755, 10.603, 1.145], [2.893, 1.851, 7.898], [5.158, 9.253, 1.407]], "O": [[0.354, 6.413, 5.369], [9.506, 6.767, 2.131], [0.888, 5.644, 2.321], [6.142, 7.968, 9.929], [3.459, 5.605, 9.892], [8.527, 8.036, 8.601], [9.353, 5.739, 7.023], [2.872, 10.196, 5.101], [5.6, 1.292, 7.489], [9.872, 5.273, 4.302], [4.494, 3.63, 6.63], [0.078, 2.124, 9.957], [10.396, 4.517, 9.932], [10.867, 3.017, 1.063], [6.622, 1.807, 0.887], [6.084, 4.246, 2.372], [4.454, 10.99, 3.289], [1.434, 10.615, 7.263], [0.22, 9.774, 4.988], [6.823, 9.009, 3.769], [0.173, 6.713, 8.754], [6.512, 9.989, 8.336], [2.158, 1.063, 3.279], [7.569, 5.953, 3.787], [5.72, 5.84, 0.151], [8.962, 1.328, 1.968], [7.096, 8.244, 6.41], [3.94, 10.548, 7.933], [1.15, 1.617, 5.562], [1.925, 8.21, 6.38], [2.555, 7.78, 1.317], [10.89, 11.072, 0.203]], "Si": [[3.555, 9.054, 0.938], [5.039, 1.878, 0.29], [7.862, 9.078, 7.587], [0.259, 0.509, 10.067], [10.912, 2.332, 5.596], [6.779, 7.01, 11.037], [9.761, 0.073, 7.528], [5.485, 10.913, 7.424], [3.674, 4.526, 5.542], [6.08, 8.848, 5.284], [4.24, 5.033, 11.155], [4.25, 11.006, 4.895], [6.087, 5.537, 3.376], [10.403, 5.38, 5.894], [1.52, 9.741, 5.861], [3.321, 0.441, 2.314], [3.264, 10.907, 10.726], [8.928, 5.509, 3.011], [8.956, 7.448, 0.746], [9.595, 10.21, 10.733], [2.439, 1.863, 4.663], [2.332, 6.392, 2.204], [6.208, 8.363, 2.356], [4.233, 2.053, 6.938], [9.791, 2.74, 2.305], [10.265, 3.143, 10.753], [4.301, 6.916, 4.187], [1.926, 6.822, 5.522], [8.131, 1.235, 0.505], [2.532, 0.25, 8.114]], "Zr": [[4.086, 3.665, 2.563], [0.644, 4.356, 3.863], [7.245, 4.066, 0.49], [6.022, 9.859, 10.793], [9.598, 6.298, 8.973]]}}, "run_times": ["melt and quench on the learned potential PET-MAD-S 1.6 (with VASP's single points, to correct its pressure), 6 runs (98 to 99 atoms): 5,404 to 7,502 s each on 4 vCPUs (AMD EPYC).", "r²SCAN+rVV10 relaxation in VASP, 6 runs (98 to 99 atoms): 355 to 1,471 s each on 16 vCPUs (AMD EPYC).", "r²SCAN response to a field in VASP, 4 runs (98 to 99 atoms): 1,247 to 1,582 s each on 16 vCPUs (AMD EPYC).", "r²SCAN+rVV10 force constants in VASP, 4 runs (98 to 99 atoms): 476 to 1,558 s each on 16 vCPUs (AMD EPYC).", "r²SCAN+rVV10 elastic constants in VASP, 6 runs (98 to 99 atoms): 792 to 1,248 s each on 16 vCPUs (AMD EPYC, Intel Xeon).", "HSE06 levels in VASP, 4 runs (98 to 99 atoms): 211 to 470 s each on 16 vCPUs (AMD EPYC).", "r²SCAN optical spectrum in VASP, 4 runs (98 to 99 atoms): 476 to 793 s each on 16 vCPUs (AMD EPYC).", "r²SCAN response to a field in VASP (again, by damped steps, as the Born charges had missed their sum rule) (99 atoms): 1,949 s on 16 vCPUs (AMD EPYC)."]}